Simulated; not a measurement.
{"formula": "Bi2Se2S", "space_group": "Pnma", "property": "point defect", "of": {"defect": "Se on Bi's site", "site": ["Bi", "4c", 0.3387, 0.25, 0.9627]}, "method": {"name": "HSE06 supercell at one k-point, with the atoms held where r²SCAN+rVV10 left them after a search in PBEsol, and corrected for its size", "program": "VASP 6.6.1, with our DFT code for the band gap and the permittivities, and pydefect 0.10.1 for the correction"}, "notes": ["Charges from +1 to −1 were calculated, in a supercell of 60 atoms whose images lie 11.4 Å apart. There, at one mean-value k-point, away from Γ, VASP relaxed 13 defect structures with PBEsol, and then, with r²SCAN+rVV10, the best at each charge that the defect held. A relaxation stops, often at its first step in the second functional, once it is predicted to gain under 4 meV more in the first or 8 meV in the second, and that gain is counted. One that runs out of steps may have up to 50 meV left. The size correction (after Kumagai and Oba) uses a static permittivity of 21 to 110 by axis. Of two sites it is on the one that is lowest at a charge of +1, by 0.13 eV in PBEsol. Its other charges were started only there, and on another site its levels may differ.", "Only the nearest neighbours are listed, so longer bonds may be left out.", "The remaining notes are on the crystal's structure and ground state.", "Without spin–orbit coupling, the gap in r²SCAN+rVV10 of a compound of Pb, Bi or Po can be far wider than the real one, as it is in PbTe and Bi₂Te₃.", "With spin–orbit coupling a gap in r²SCAN+rVV10 is usually too narrow, so it needn't be nearer the real one than the gap without."], "caution": "The crystal's structure or ground state is in some doubt; see the notes after the results.", "structure": {"cell": {"a": 11.651, "b": 4.084, "c": 11.366}, "sites": [["Bi", "4c", 0.0131, 0.25, 0.1656], ["Bi", "4c", 0.3387, 0.25, 0.9627], ["Se", "4c", 0.0526, 0.25, 0.6337], ["Se", "4c", 0.2217, 0.25, 0.2994], ["S", "4c", 0.3815, 0.25, 0.5546]], "relaxed_in": "r²SCAN+rVV10", "starting_structure": "a calculated one from the Materials Project"}, "values": {"host_band_gap_eV": 1.54, "stable_charges": [1, -1], "transition_levels": [{"charges": "+1/-1", "above_valence_band_eV": 1.0, "below_conduction_band_eV": 0.54}]}, "ground_state": {"method": "r²SCAN+rVV10", "program": "our DFT code", "energy_above_hull_meV_per_atom": 9, "magnetic_order": "none"}, "notes_on_the_results": {"notes": ["VASP then ran HSE06 on three of the defect's structures and on the perfect cell, with the atoms held. Those are the states that were stable in r²SCAN or might become so, and the hybrid hasn't tested any other charge. The valence-band top is the perfect cell's highest level, moved by r²SCAN's step from its k-point to the true top, and the gap of 1.5 eV is HSE06's by our DFT code. These values leave out spin–orbit coupling, which narrows the ground state's gap by 0.47 eV.", "As the Fermi level rises through the gap, the defect's charge goes from +1 to −1. (+1/−1) lies 1.00 eV above the valence-band top and 0.54 eV below the conduction-band bottom. It takes more than one electron at once (negative U), and there the charge 0 lies 0.18 eV higher.", "Counting from the valence-band top, the study from r²SCAN+rVV10's energies, in the same gap, has (+1/−1) at 0.90 eV.", "At a charge of +1, it has 5 Se at 2.39 to 3.25 Å, where Bi had 5 Se at 2.72 to 3.09 Å, and lies 0.5 Å off the site. At a charge of −1, it has 2 Se at 2.42 Å, where Bi had 5 Se at 2.72 to 3.09 Å (of which 3 Se are now 3.60 to 4.06 Å away), and lies 1.3 Å off the site.", "The remaining notes are on the crystal's structure and ground state.", "The crystal lies 9 meV per atom above another structure of this formula, one built by analogy with a form of Bi₂Te₂S, in space group R-3m.", "The ground state's band edges weren't searched for again with spin–orbit coupling, so its gap with that may be too wide."], "on_the_method": {"known_error": "This sort of defect wasn't checked systematically, but donors' levels deeper than 0.1 eV were 0.3 eV from measured ones on average, and anion vacancies' 0.5 eV."}}, "run_times": {"this_property": ["Our DFT code, r²SCAN single point, 2 runs (20 atoms): 18 s (20 k-points) and 24 s (84 k-points) on 4 vCPUs.", "Our DFT code, r²SCAN single point with band energies, 3 runs (20 atoms, 20 k-points): from 26 s (bands at 24 k-points) to 33 s (bands at 18 k-points) on 4 vCPUs (Intel Xeon), summing to 91 s.", "Our DFT code, HSE06 single point with band energies (20 atoms, 32 k-points, bands at 4 k-points): 3.4 min on 32 vCPUs (AMD EPYC).", "Our DFT code, r²SCAN single point with band energies (20 atoms, 63 k-points, bands at 4 k-points): 36 s on 4 vCPUs (AMD EPYC).", "Our DFT code, r²SCAN DFPT Γ-point phonons, permittivity and Born charges with their ground state (20 atoms, 40 k-points, further k-points of its own for the field's response): 3.8 min on 16 vCPUs (AMD EPYC).", "pydefect, finite-size charge corrections, 14 runs: 2 to 4 s each on 4 vCPUs, summing to 46 s.", "Its runs, timed or not, include those on the perfect crystal, and the semilocal search for the defect's structures."]}}